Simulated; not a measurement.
{"formula": "ZrSe3", "space_group": "P2_1/m", "property": "the electronic and static permittivities, Born charges and optical vibrations at Γ", "method": {"name": "the dielectric response, starting from the crystal as relaxed in r²SCAN+D3", "program": "our DFT code", "run_in": "r²SCAN+D3", "as_run": ["Our DFT code calculated the response to a field and the vibrations at Γ by perturbation theory in r²SCAN+D3, for the relaxed crystal. The k-mesh may be coarse for the vibrations. It wasn't refined further, since a small error in their forces would change the static permittivity by under 4%."], "by_quantity": ["birefringence: r²SCAN+D3, of the electrons alone, at long wavelengths; in size", "refractive index: r²SCAN+D3, of the electrons alone, at long wavelengths"], "in_general": "Perturbation theory gives the electronic permittivity and, except in most magnets, the Born charges. Where it can't take the ground state's functional, another stands in. Harmonic vibrations give the ions' part. Against measurements, r²SCAN's electronic permittivity was typically 5% off (HSE06's 2%), at worst 31% high or 66% low, and the top frequency 3%. Across 120 crystals, r²SCAN's static permittivity was typically 4% off below 20, and 21% above. Our DFT code gives the electrons' response and force constants. A repeat uses VASP. Our own scripts take slopes where runs give only forces or Berry phases, impose symmetry and sum rules, find the modes, and apply Gonze and Lee's formulas.", "caveats": ["In our tests r²SCAN's ε∞ was 7% above measurement in GaAs, but 29% in Cu₂O, whose band edge has d states."]}, "caution": "Some of these results are doubtful; see the notes after them.", "values": {"electronic_permittivity": 9.33, "static_permittivity": 12.5, "refractive_index": 3.054, "birefringence": 0.821, "lowest_optical_vibration_at_Γ_in_cm⁻¹": 49, "highest_vibration_at_Γ_without_the_longitudinal_shift_in_cm⁻¹": 304, "highest_vibration_at_Γ_with_the_longitudinal_shift_in_cm⁻¹": 307}, "structure": {"cell": {"a": 5.429, "b": 3.759, "c": 9.479, "beta": 97.48}, "sites": [["Zr", "2e", 0.2148, 0.25, 0.3433], ["Se", "2e", 0.044, 0.25, 0.8267], ["Se", "2e", 0.6136, 0.25, 0.833], ["Se", "2e", 0.7372, 0.25, 0.4457]], "relaxed_in": "r²SCAN+D3", "starting_structure": "a measured one from the Crystallography Open Database"}, "notes_on_the_results": {"notes": ["Our DFT code calculated the response to a field and the vibrations at Γ by perturbation theory in r²SCAN+D3, for the relaxed crystal. The k-mesh may be coarse for the vibrations. It wasn't refined further, since a small error in their forces would change the static permittivity by under 4%.", "Electronic permittivity ε∞, with the ions held: 10.31 along b, and from 6.41 to 11.25 in the plane of a and c, with a mean of 9.33. Well below the gap and above the vibrations, the mean gives a refractive index of 3.054, and the birefringence is 0.821. Light that passes straight through the layers has indices of 3.212 and 3.354, which differ by 0.142. In r²SCAN+D3, whose gaps are usually too narrow, the least direct gap is only 0.91 eV, so the index and the figures that follow from it may be too large. In our tests r²SCAN's ε∞ was 7% above measurement in GaAs, but 29% in Cu₂O, whose band edge has d states.", "Born charges in e, as means over directions: Zr +3.36 (principal values +1.89, +2.58 and +5.61), Se1 −0.78 (principal values −1.53, −0.74 and −0.08), Se2 −0.70 (principal values −1.60, −0.61 and +0.12), Se3 −1.88 (principal values −2.48, −2.07 and −1.09).", "Static permittivity, with the ions free and the cell held: 17.4 along b, and from 6.89 to 13.3 in the plane of a and c, with a mean of 12.5. For a field straight across the layers it is 6.89. Of the 3.19 that the ions add to the mean, 2.29 comes from the vibration at 190 cm⁻¹ (kinetic energy 72% Zr and 28% Se), 0.34 from that at 223 cm⁻¹ (65% Zr and 35% Se) and 0.26 from that at 136 cm⁻¹ (100% Se). The polar vibrations' mean frequency, weighted by what each adds and taken over inverse squares, is 186 cm⁻¹. That leaves out those under 129 cm⁻¹, which together add only 0.10.", "Optical vibrations at Γ, without the longitudinal shift, run from 49 to 304 cm⁻¹, and number 21. The lowest one's kinetic energy is 96% Se, and the highest one's 87% Se and 13% Zr. With the field that a long polar wave brings, the highest frequency in any direction is 307 cm⁻¹, and that vibration's kinetic energy is 80% Se and 20% Zr."], "on_the_method": {"caveats": ["In r²SCAN+D3, whose gaps are usually too narrow, the least direct gap is only 0.91 eV, so the index and the figures that follow from it may be too large."]}}, "run_times": {"this_calculation": ["Our DFT code, r²SCAN+D3 DFPT Γ-point phonons, permittivity and Born charges with their ground state (8 atoms, 120 k-points, 480-point k-mesh for the density and further k-points of its own for the field's response): 2.4 min on 16 vCPUs (AMD EPYC)."]}}